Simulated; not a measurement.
{"formula": "CsBrO3", "space_group": "R3m", "property": "piezoelectric response", "method": {"name": "r²SCAN, from the Berry phases and stresses of strained cells, the Born charges and the vibrations at Γ, at 0 K", "program": "dft", "known_error": "In our tests of r²SCAN on three crystals like wurtzite, d₃₃ was 2 to 20% from the measured one, and a soft crystal's coefficients, or those whose electrons' and atoms' parts largely cancel, can be much further off."}, "notes": ["The coefficients are the independent ones of one domain, in Voigt's notation, with x along a and y in the plane of a and b. e is for a held strain, and d for a free crystal. Both change sign in the inverted crystal.", "The remaining notes are on the crystal's structure and ground state.", "The gap in r²SCAN is typically 20 to 30% too narrow, by our tests."], "structure": {"cell": {"a": 6.514, "c": 8.23}, "sites": [["Cs", "3a", 0, 0, 0], ["Br", "3a", 0, 0, 0.468], ["O", "9b", 0.1344, 0.8656, 0.3848]], "relaxed_in": "r²SCAN", "starting_structure": "a calculated one from the Materials Project"}, "values": {"largest_longitudinal_e_C_per_m2": 0.33, "largest_longitudinal_d_pC_per_N": 13.9, "largest_shear_d_pC_per_N": 25.4, "size_of_hydrostatic_d_pC_per_N": 10.7, "largest_longitudinal_g_mV_m_per_N": 264, "largest_thickness_coupling_k2_percent": 7.2, "largest_shear_thickness_coupling_k2_percent": 9.1, "largest_clamped_film_e31f_C_per_m2": 0.19, "largest_harvesting_figure_GPa": 0.64, "e_C_per_m2": {"e15": -0.22, "e22": 0.07, "e31": -0.13, "e33": -0.29}, "d_pC_per_N": {"d15": -22.8, "d22": 5.6, "d31": -0.3, "d33": -10.1}, "elastic_constants_GPa": {"C11": 39.7, "C12": 13.1, "C13": 11.6, "C33": 28.0, "C44": 11.3, "C14": -3.4}}, "ground_state": {"method": "r²SCAN", "program": "dft", "energy_above_hull_meV_per_atom": 135, "magnetic_order": "none"}, "notes_on_the_results": {"notes": ["The longitudinal e is largest in size along (x, y, z) = (0.00, −0.67, 0.74), at −0.33 C/m². Of that, +0.16 comes from the electrons with the atoms held, and −0.49 from the atoms' shifts, to which the vibration at 776 cm⁻¹ (80% O and 20% Br, by kinetic energy) gives −0.30.", "A plate's most nearly longitudinal thickness vibration has a coupling k² of up to 7.2%, with the plate's normal along (x, y, z) = (0.00, −0.57, 0.82). Along it, the static permittivity with the cell held is 5.2, and the stiffness against stretching is 30 GPa. A shear thickness vibration's k² is up to 9.1%, with the normal along a. Its motion is along (x, y, z) = (0.00, 0.64, 0.77), with an e of 0.21 C/m² in size and a stiffness at zero field of 8.8 GPa. The static permittivity along that normal is 5.9.", "In a film that its substrate holds in the plane, the transverse coefficient e₃₁,f, which is the charge on its faces for a stretch in the plane, is up to 0.19 C/m² in size, with the film's normal along (x, y, z) = (0.00, −0.99, 0.11). With that normal, e₃₁,f is +0.19 C/m² for a stretch along (x, y, z) = (1.00, 0.00, 0.00), against +0.07 for one across that. Of the +0.19, −0.36 comes from the electrons with the atoms held, and +0.55 from the atoms' shifts, to which the vibration at 776 cm⁻¹ (80% O and 20% Br, by kinetic energy) gives +0.59. The harvesting figure e₃₁,f²/ε is up to 0.64 GPa, with the normal along (x, y, z) = (0.00, −0.99, 0.12), where the film's relative permittivity is 6.4.", "In size, the largest longitudinal d is 13.9 pC/N, along (x, y, z) = (0.00, −0.79, 0.62). The largest voltage coefficient g of a plate with electrodes on its faces, which is d over the free crystal's permittivity, both along its normal, is 264 mV m/N, along (x, y, z) = (0.00, −0.71, 0.70). The largest shear coefficient of any cut is 25.4 pC/N in size, with the field along a, and the shear in a plane that contains the field. The hydrostatic coefficient, which is the polarisation that an equal pressure on all sides gives, is 10.7 pC/N in size. For a field along the polar axis, in whichever sense gives the larger result, the least of the three principal strain coefficients is 0.3 pC/N. That is no further from zero than its error of 0.8 pC/N, so its sign isn't settled."]}, "run_times": {"this_property": ["r²SCAN DFPT Γ-point phonons, permittivity and Born charges with their ground state (5 atoms, 108 k-points, further k-points of its own for the field's response): 45 s on 4 vCPUs (Intel Xeon).", "r²SCAN single point with Berry-phase polarisation, 5 runs (5 atoms, 6×6×6 k-mesh): 13 to 19 s each on 4 vCPUs (Intel Xeon), summing to 83 s.", "Together these used 8.5 vCPU-minutes."]}}